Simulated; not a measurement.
{"formula": "LaPd2B2C", "space_group": "I4/mmm", "property": "electric field gradients and quadrupole couplings", "method": {"name": "r²SCAN", "program": "our DFT code", "known_error": "In our tests on 74 crystals, 83 quadrupole couplings of various elements lay typically 10% from the measured ones, and within 25% four times in five, though small ones can be far off."}, "notes": ["The gradients are for atoms at rest. Vzz is the tensor's principal value of largest size. A coupling is the size of eQVzz/h, for the isotope's tabulated quadrupole moment Q (Stone, IAEA, INDC(NDS)-0833, 2021).", "The gradient at Pd is what is left of large parts that cancel. In our repeats of gradients over 0.3 × 10²¹ V/m² that passed our other checks, our DFT code's and VASP's sizes differed by over a quarter at 3 of 36 sites of Pd and 12 of 55 of Pt."], "caution": "Some of these results are doubtful; see the notes after them.", "values": {"sites": {"La": {"Vzz_1e21_V_per_m2": 4.94, "asymmetry": 0.0, "isotope": "139La", "quadrupole_coupling_size_MHz": 24.6, "highest_NQR_line_MHz": 5.27}, "Pd": {"Vzz_1e21_V_per_m2": 14.2, "asymmetry": 0.0, "isotope": "105Pd", "quadrupole_coupling_size_MHz": 226, "highest_NQR_line_MHz": 67.8}, "B": {"Vzz_1e21_V_per_m2": -1.71, "asymmetry": 0.0, "Vzz_axis": "along c (towards a neighbouring C)", "isotope": "11B", "quadrupole_coupling_size_MHz": 1.68, "highest_NQR_line_MHz": 0.841}, "C": {"Vzz_1e21_V_per_m2": -2.66, "asymmetry": 0.0}}}, "structure": {"cell": {"a": 3.963, "c": 10.277}, "sites": [["La", "2a", 0, 0, 0], ["Pd", "4d", 0, 0.5, 0.25], ["B", "4e", 0, 0, 0.3564], ["C", "2b", 0, 0, 0.5]], "relaxed_in": "r²SCAN", "starting_structure": "a calculated one from the Materials Project"}, "ground_state": {"method": "r²SCAN", "program": "our DFT code", "energy_above_hull_meV_per_atom": 29, "magnetic_order": "none"}, "notes_on_the_results": {"notes": ["By Löwdin's projections, B's p orbital along the axis of Vzz holds 0.94 electrons, and the two across it 0.79 each on average. These counts move charge from anions to cations, so they compare only between sites with like neighbours, and to about 0.03 electron. In our tests an imbalance of under 0.2 electron followed the gradient poorly.", "At La, Pd and C, a coarser mesh of k-points may change the gradient by up to a quarter, or by 0.04 × 10²¹ V/m² where it is small."]}, "run_times": {"this_property": ["Our DFT code, r²SCAN single point with electric field gradients (6 atoms, 5,400 k-points): 10 s on 16 vCPUs (AMD EPYC).", "Our DFT code, r²SCAN single point with electric field gradients (6 atoms, 2,304 k-points): 15 s on 4 vCPUs (AMD EPYC).", "Our DFT code, r²SCAN single point (6 atoms, 1,125 k-points): 11 s on 4 vCPUs (AMD EPYC).", "Together these used 4.4 vCPU-minutes."]}}